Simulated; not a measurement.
{"formula": "La4C2Br5", "space_group": "Immm", "property": "orbital make-up of the electronic states", "method": {"name": "r²SCAN+rVV10, with Löwdin's projections of the states", "program": "our DFT code", "known_error": "In our tests on 61 crystals, our DFT code and VASP agreed within 0.05 eV on a centre and 1 point on a share nine times in ten, but another choice of orbitals often changes a share by 10 to 60% of itself, and typically moves a centre by 0.1 eV, or by 0.3 for an early metal's d and 0.7 for a metal's p."}, "notes": ["Our DFT code projects the states on free atoms' orbitals, made orthogonal by Löwdin's method, and our own script averages over energy, so counts and shares are approximate.", "A shell's centre is the mean energy of the middle 80% of its filled states, over all its element's atoms, and its marks are the means around their 10% and 90% points. Its count includes its share of the bonds, so a formally empty shell has one too.", "Energies are from the Fermi level, and states are counted down to −12 eV, or −17 for La 5d, C 2p and Br 4p. A shell may have gaps between its marks, so its centre is a mean and needn't be a level. Weight in a distant band can pull a mark far out, and the centre too.", "Densities of states are of both spins, and are converged to about 5%, except beside narrow peaks and in dips. Those at the Fermi level are averaged over about 0.1 eV, so beside a steep edge they take in its tail.", "The rest of the states lies in shells that aren't named, such as most elements' outer s, or in no orbital, as between the atoms. Most metals' empty p shells aren't projected on, so their neighbours' counts and shares take in part of that weight.", "The d shell of La is wide enough to take in part of the neighbours' states, so its weight in the filled states and at the Fermi level can be too high.", "The f shell of La is empty in the free atom, so its count is mixed in from other states, and its weight in the filled states and at the Fermi level depends much on the projection.", "These states are calculated without spin–orbit coupling, which would split Br 4p."], "structure": {"cell": {"a": 3.989, "b": 8.294, "c": 18.1}, "sites": [["La", "4g", 0, 0.2949, 0], ["La", "4i", 0, 0, 0.3329], ["C", "4i", 0, 0, 0.4607], ["Br", "2b", 0, 0.5, 0.5], ["Br", "8l", 0, 0.2184, 0.1661]], "relaxed_in": "r²SCAN+rVV10", "starting_structure": "a calculated one from the Materials Project"}, "values": {"filled_shells": {"La 5d": {"electrons_per_atom": 1.9, "centre_eV": -3.52, "lower_mark_eV": null, "upper_mark_eV": -0.5}, "La 4f": {"electrons_per_atom": 0.2, "centre_eV": -2.8, "lower_mark_eV": -5.8, "upper_mark_eV": -0.4}, "C 2p": {"electrons_per_atom": 3.0, "centre_eV": -3.69, "lower_mark_eV": null, "upper_mark_eV": -1.0}, "Br 4p": {"electrons_per_atom": 5.3, "centre_eV": -5.22, "lower_mark_eV": -6.1, "upper_mark_eV": -4.3}}, "states_at_the_fermi_level_per_eV_per_atom": 0.18, "mean_states_per_eV_per_atom_in_ranges_from_the_fermi_level": {"−1.5 to 0 eV": 0.24, "−0.3 to 0 eV": 0.17, "0 to 0.3 eV": 0.17, "0 to 1.5 eV": 0.57}, "shares_at_the_fermi_level_percent": {"La 5d": 80, "Br 4p": 7, "La 4f": 7, "C 2p": 2, "the rest": 4}, "states_at_the_fermi_level_per_eV_per_atom_of_its_element": {"La 5d": 0.39, "La 4f": 0.033, "C 2p": 0.016, "Br 4p": 0.027}}, "ground_state": {"method": "r²SCAN+rVV10", "program": "our DFT code", "energy_above_hull_meV_per_atom": 0, "magnetic_order": "none"}, "notes_on_the_results": {"notes": ["Part of La 5d lies far down, among the s bands, which pull its lower mark down to −7.8 eV, so that isn't given as a value.", "Part of C 2p lies far down, among the s bands, which pull its lower mark down to −8.5 eV, so that isn't given as a value.", "Within 1.5 eV of the Fermi level the density of states, per eV and atom and averaged over about 0.1 eV, is highest (1.89) at the upper end of that range. Within 1.5 eV of the Fermi level it is lowest (0.16) at +0.15 eV.", "The remaining notes are on the crystal's structure and ground state.", "An estimate puts this formula's other structure higher. It rests on a stored DFT result in our DFT code's r²SCAN, shifted by a fit to the scale of our DFT code's r²SCAN+rVV10. Only the shift depends on a structure that a learned potential relaxed."]}, "run_times": {"this_property": ["Our DFT code, r²SCAN+rVV10 single point with density of states (11 atoms, 9×9×9 k-mesh, 17×17×17 k-mesh for the density of states): 76 s on 16 vCPUs (AMD EPYC)."]}}